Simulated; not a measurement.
{"formula": "Y4RuCd", "space_group": "F-43m", "property": "relaxed structure and formation energy", "method": {"name": "r²SCAN", "program": "dft", "known_error": "On alloys and other crystals with few anions or none in our tests, it missed measured formation enthalpies by 0.05 eV per atom and volumes by 1.5% on average. Its competing phases and elements may have used any of our builds. Put on one zero, their energies agreed within 0.13 meV per atom in nine of ten, but about one magnetic run in fifty ended in another state."}, "notes": ["A learned potential took the relaxation's first steps, and DFT finished it. No distortion of lower symmetry was looked for, except any that an order of spins or orbitals brings, so the crystal may be unstable against one.", "The hull is built from a list of measured and predicted phases of these elements, in the same method. Most of those were relaxed by a learned potential and then loosely by DFT, which in a few left the potential's cell as it was.", "In our tests the cohesive energies of 22 transition metals missed by 0.4 eV per atom on average, and a compound carries its elements' errors in proportion.", "The states at the Fermi level are averaged over about 0.1 eV.", "A label such as Y1 counts that element's sites, in the structure's order.", "The formation energy is relative to hcp Y (ferromagnetic in r²SCAN, unlike the real metal; the moments lower that metal by about 40 meV per Y atom), hcp Ru and hcp Cd.", "Our list of phases has no other structure of this formula, so none was compared."], "values": {"formation_energy_eV_per_atom": -0.329, "energy_above_hull_meV_per_atom": 1, "cohesive_energy_eV_per_atom": 4.3, "band_gap_eV": 0.0, "states_at_fermi_level_per_eV_per_atom": 0.85, "unenhanced_sommerfeld_coefficient_mJ_per_K2_per_mol_of_atoms": 2.0, "density_g_per_cm3": 5.98, "volume_Å3_per_atom": 26.32, "magnetic_order": "none", "dimensions_of_bonding": 3, "is_polar": false, "nearest_neighbours_Å": {"Y–Ru": 2.77, "Cd–Cd": 3.05, "Y–Cd": 3.3}, "neighbours": {"Y1": "3 Ru at 2.84 Å, 9 Y (3 at 3.46, 3 at 3.65 and 3 at 3.72 Å) and 3 Cd at 3.48 Å", "Y2": "2 Cd at 3.30 Å, 10 Y (2 at 3.46, 4 at 3.60 and 4 at 3.64 Å) and 2 Ru at 3.46 Å", "Y3": "2 Ru at 2.77 Å (151° apart), 2 Cd at 3.50 Å and 10 Y (4 at 3.60, 2 at 3.65 and 4 at 3.66 Å)", "Ru": "9 Y (3 at 2.77, 3 at 2.84 and 3 at 3.46 Å)", "Cd": "3 Cd at 3.05 Å and 9 Y (3 at 3.30, 3 at 3.48 and 3 at 3.50 Å) [icosahedron]"}, "lowest_mixture_of_other_formulas": [{"formula": "Y5Ru2", "space_group": "C2/c", "share_of_atoms": 0.518, "formation_energy_eV_per_atom": -0.323, "structure_is_from": "the Materials Project"}, {"formula": "Y10RuCd3", "space_group": "P6_3/mmc", "share_of_atoms": 0.259, "formation_energy_eV_per_atom": -0.29, "structure_is_from": "the Materials Project"}, {"formula": "YCd", "space_group": "Pm-3m", "share_of_atoms": 0.222, "formation_energy_eV_per_atom": -0.395, "structure_is_from": "the Materials Project"}], "energy_above_that_mixture_meV_per_atom": 1}, "structure": {"cell": {"a": 13.62}, "sites": [["Y", "16e", 0.0966, 0.0966, 0.0966], ["Y", "24f", 0.3109, 0, 0], ["Y", "24g", 0.5602, 0.25, 0.25], ["Ru", "16e", 0.8891, 0.8891, 0.8891], ["Cd", "16e", 0.3293, 0.3293, 0.3293]], "relaxed_in": "r²SCAN", "before_relaxation": {"source": "a calculated one from the Materials Project", "space_group": "F-43m", "cell": {"a": 13.623}, "sites": [["Y", "16e", 0.0969, 0.0969, 0.0969], ["Y", "24f", 0.311, 0, 0], ["Y", "24g", 0.5603, 0.25, 0.25], ["Ru", "16e", 0.8893, 0.8893, 0.8893], ["Cd", "16e", 0.3294, 0.3294, 0.3294]]}}, "notes_on_the_results": {"notes": ["The relaxed crystal is itself among the listed phases, one from the Materials Project, and the Materials Project or the COD lists a sample in its space group.", "No lower state came from starting with parallel or opposed spins. The first, coarse run had moments, which died in the relaxation."]}, "run_times": {"relaxation_and_ground_state": ["r²SCAN single point, 11 runs (24 atoms): from 26 s (16 k-points, spin-polarised) to 2.0 min (5×5×5 k-mesh) on 4 vCPUs, summing to 12 min.", "r²SCAN single point, 9 runs (spin-polarised, light settings): from 18 s (24 atoms, 4×4×4 k-mesh) to 96 s (48 atoms, 32 k-points) on 16 vCPUs, summing to 8.1 min.", "r²SCAN single point (48 atoms, 32 k-points, spin-polarised, light settings): 5 s on one H100 GPU.", "r²SCAN relaxation (24 atoms, 4×4×4 k-mesh, spin-polarised, 4 steps): 63 s on 16 vCPUs (Intel Xeon).", "r²SCAN relaxation (24 atoms, 4×4×4 k-mesh, spin-polarised, 4 steps): 1.7 min on 4 vCPUs (AMD EPYC 9R45).", "r²SCAN single point with band energies (24 atoms, 4×4×4 k-mesh, bands at 32 k-points): 2.0 min on 4 vCPUs (Intel Xeon Platinum 8488C).", "Together these used 3.5 vCPU-hours and 5 s of an H100."]}}